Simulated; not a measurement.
{"formula": "SnNbMoO6", "space_group": "P4_2nm", "property": "electric field gradients and quadrupole couplings", "method": {"name": "r²SCAN+U (U = 2.7 eV on Mo)", "program": "dft", "known_error": "In our tests on 74 crystals, none a known magnet or with a U, 83 quadrupole couplings lay typically 10% from the measured ones, but small ones can be far off, and in four salts with nearly degenerate d orbitals Fe's Mössbauer splittings were mostly 1.6 to 3 times too large."}, "notes": ["The gradients are for atoms at rest. Vzz is the tensor's principal value of largest size. A coupling is the size of eQVzz/h, for the isotope's tabulated quadrupole moment Q (Stone, IAEA, INDC(NDS)-0833, 2021). A site's number counts its element's sites in the structure's order.", "Spin–orbit coupling is left out, which can move the gradients at and beside Sn. In our tests it moved some heavy elements' by next to nothing, and Bi's in Bi₂Se₃ by over half.", "The gradients are those of the magnetic state, whose order, uneven filling of the orbitals or slight distortion can give a site a gradient or an asymmetry that the structure's symmetry forbids. Where it makes a site's atoms differ, the largest is given. An NQR line leaves out the hyperfine field of that order, which would split it.", "The remaining notes are on the crystal's structure and ground state.", "The gap in r²SCAN+U may be too narrow, but a U on Mo or W can also open a gap in a crystal that is really a metal.", "r²SCAN+U can choose the wrong magnetic order, or give one to a crystal that really has none."], "caution": "Some of these results are doubtful; see the notes after them.", "values": {"sites": {"Sn": {"Vzz_1e21_V_per_m2": -4.25, "asymmetry": 0.5}, "Nb": {"Vzz_1e21_V_per_m2": -4.5, "asymmetry": 0.95, "Vzz_axis": "along c", "isotope": "93Nb", "quadrupole_coupling_size_MHz": 34.8, "highest_NQR_line_MHz": 5.36}, "Mo": {"Vzz_1e21_V_per_m2": -3.82, "asymmetry": 0.95, "isotope": "95Mo", "quadrupole_coupling_size_MHz": 2.03, "highest_NQR_line_MHz": 0.541}, "O1": {"Vzz_1e21_V_per_m2": -4.87, "asymmetry": 0.85, "isotope": "17O", "quadrupole_coupling_size_MHz": 3.01, "highest_NQR_line_MHz": 0.816}, "O2": {"Vzz_1e21_V_per_m2": -5.66, "asymmetry": 0.96, "isotope": "17O", "quadrupole_coupling_size_MHz": 3.51, "highest_NQR_line_MHz": 0.934}, "O3": {"Vzz_1e21_V_per_m2": -6.38, "asymmetry": 0.53, "isotope": "17O", "quadrupole_coupling_size_MHz": 3.95, "highest_NQR_line_MHz": 1.13}}}, "structure": {"cell": {"a": 4.781, "c": 9.5}, "sites": [["Sn", "2a", 0, 0, 0], ["Nb", "2a", 0, 0, 0.3359], ["Mo", "2a", 0, 0, 0.6672], ["O", "4c", 0.1876, 0.1876, 0.1716], ["O", "4c", 0.196, 0.196, 0.4889], ["O", "4c", 0.202, 0.202, 0.8376]], "relaxed_in": "r²SCAN+U (U = 2.7 eV on Mo)", "starting_structure": "a calculated one from the Alexandria database"}, "ground_state": {"method": "r²SCAN+U", "program": "dft", "energy_above_hull_meV_per_atom": 16, "magnetic_order": "antiferromagnetic"}, "notes_on_the_results": {"notes": ["By Löwdin's projections, Nb's d orbitals hold 2.96 electrons, and dxy + dx²−y² − (dxz + dyz)/2 − dz² is +0.06, with z along the axis of Vzz. These counts move charge from anions to cations, so they compare only between sites with like neighbours, and to about 0.03 electron. A positive imbalance makes Vzz more positive, but uneven p orbitals, which aren't counted, often outweigh it.", "Where the asymmetry is near 1, Vzz's sign and axis say little."]}, "run_times": {"this_property": ["r²SCAN+U single point with electric field gradients (18 atoms, 192 k-points, spin-polarised): 33 s on 16 vCPUs (AMD EPYC).", "r²SCAN+U single point (18 atoms, 192 k-points, spin-polarised): 32 s on 16 vCPUs (AMD EPYC).", "Together these used 17 vCPU-minutes."]}}